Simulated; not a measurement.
{"formula": "Eu2SiS4", "space_group": "P2_1/m", "property": "magnetic ground state among collinear orders", "method": {"name": "r²SCAN", "program": "dft", "known_error": "On compounds whose moments are Eu's in our tests, it told rightly whether a magnet has a net moment or is an antiferromagnet in 40 of 65, gave a net moment to 25 of the 51 antiferromagnets, and gave moments to all 6 that have no magnetic order. Its competing phases and elements may have used one too. Put on one zero, their energies agreed within 0.13 meV per atom in nine of ten, but about one magnetic run in fifty ended in another state."}, "notes": ["The moments are spins alone, and a site's is that within a sphere whose radius is about 0.4 of its atom's shortest bond.", "A label such as Eu1 counts that element's sites, in the structure's order.", "r²SCAN can make the volume of a compound of divalent Eu 5% too small.", "r²SCAN puts europium's filled 4f states too high, so the real gap may be much wider than r²SCAN's."], "caution": "Some of these results are doubtful; see the notes after them.", "structure": {"cell": {"a": 6.547, "b": 6.584, "c": 8.09, "beta": 108.09}, "sites": [["Eu", "2e", 0.2175, 0.25, 0.0503], ["Eu", "2e", 0.2713, 0.25, 0.5693], ["Si", "2e", 0.7762, 0.25, 0.2012], ["S", "2e", 0.5821, 0.25, 0.3685], ["S", "2e", 0.6067, 0.25, 0.9317], ["S", "4f", 0.009, -0.0003, 0.7391]], "relaxed_in": "r²SCAN", "starting_structure": "a measured one from the Crystallography Open Database"}, "values": {"magnetic_order": "ferromagnetic", "kind_of_order_is_decided_in_this_method": true, "net_moment_μB_per_formula_unit": 14.0, "magnetisation_T": 0.98, "site_moments_μB": {"Eu1": 6.84, "Eu2": 6.88}, "list_of_orders": [{"order": "parallel spins", "energy_meV_per_magnetic_atom": 0}, {"order": "spins opposed in half of the Eu1–Eu1 pairs at 4.26 Å, half of the Eu2–Eu2 pairs at 4.81 Å, half of the Eu1–Eu2 pairs at 6.02 Å, half at 6.06 Å and none of the Eu1–Eu1 pairs at 6.55 Å", "energy_meV_per_magnetic_atom": 1.6}, {"order": "spins opposed in none of the Eu1–Eu1 pairs at 4.26 Å, all of the Eu2–Eu2 pairs at 4.81 Å, none of the Eu1–Eu2 pairs at 6.02 Å, none at 6.06 Å and all of the Eu1–Eu1 pairs at 6.55 Å", "energy_meV_per_magnetic_atom": 2.2}]}, "ground_state": {"method": "r²SCAN", "program": "dft", "energy_above_hull_meV_per_atom": 0}, "notes_on_the_results": {"notes": ["By their coarse meshes of k-points, the list's energies can be several meV off.", "The pairs that S bridges at over 140° are Eu–S–Eu at 6.02 to 6.58 Å (143 to 174°).", "This is the lowest state found from 26 collinear starts. The list's distances and energies, per Eu, are from rougher runs with fewer k-points, on the structure relaxed from parallel spins. With the full k-points, and relaxed only where that promised a gain, the best other state lies 1.6 meV per Eu higher. The list leaves out further states, from +2.7 up."]}}